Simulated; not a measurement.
{"formula": "Mg2IrAu", "space_group": "P4/mmm", "property": "electric field gradients and quadrupole couplings", "method": {"name": "r²SCAN", "program": "dft", "known_error": "These runs use's own PAW data, which differ from the ground state's."}, "notes": ["The gradients are for atoms at rest. Vzz is the tensor's principal value of largest size. A coupling is the size of eQVzz/h, for the isotope's tabulated quadrupole moment Q (Stone, IAEA, INDC(NDS)-0833, 2021).", "Spin–orbit coupling is left out, which can move the gradients at and beside Ir and Au. In our tests it moved some heavy elements' by next to nothing, and Bi's in Bi₂Se₃ by over half."], "caution": "Some of these results are doubtful; see the notes after them.", "structure": {"cell": {"a": 4.422, "c": 3.23}, "sites": [["Mg", "2e", 0, 0.5, 0.5], ["Ir", "1a", 0, 0, 0], ["Au", "1c", 0.5, 0.5, 0]], "relaxed_in": "r²SCAN", "starting_structure": "a calculated one from the Alexandria database"}, "values": {"sites": {"Mg": {"Vzz_1e21_V_per_m2": 1.32, "asymmetry": 0.82, "isotope": "25Mg", "quadrupole_coupling_size_MHz": 6.37, "highest_NQR_line_MHz": 1.73}, "Ir": {"Vzz_1e21_V_per_m2": -10.4, "asymmetry": 0.0, "isotope": "191Ir", "quadrupole_coupling_size_MHz": 206, "highest_NQR_line_MHz": 103}, "Au": {"Vzz_1e21_V_per_m2": 25.8, "asymmetry": 0.0, "Vzz_axis": "along c", "isotope": "197Au", "quadrupole_coupling_size_MHz": 342, "highest_NQR_line_MHz": 171}}}, "ground_state": {"method": "r²SCAN", "program": "dft", "energy_above_hull_meV_per_atom": 22, "magnetic_order": "none"}, "notes_on_the_results": {"notes": ["By Löwdin's projections in the DFT code, Au's d orbitals hold 9.80 electrons, and dxy + dx²−y² − (dxz + dyz)/2 − dz² is −0.02, with z along the axis of Vzz. These counts move charge from anions to cations, so they compare only between sites with like neighbours, and to about 0.03 electron. A positive imbalance makes Vzz more positive, but uneven p orbitals, which aren't counted, often outweigh it.", "The gradient at Au is less sure than the known error says. Those of linear gold(I) were 11 to 38% too small, and those of square-planar gold(III) up to 1.9 mm/s off, most of all where the measured one is near zero.", "The gradient at Ir is less sure than the known error says.", "At Mg and Ir, a coarser mesh of k-points may change the gradient by up to a quarter, or by 0.04 × 10²¹ V/m² where it is small.", "Where the asymmetry is near 1, Vzz's sign and axis say little.", "The remaining notes are on the crystal's structure and ground state.", "The crystal lies 22 meV per atom above another structure of this formula, one from Alexandria in space group P4/mmm too but with its atoms arranged differently."]}, "run_times": {"this_property": ["r²SCAN single point with electric field gradients (4 atoms, 15,552 k-points): 1.8 min on 4 vCPUs (Intel Xeon).", "r²SCAN single point with electric field gradients on a coarser k-mesh as a check (4 atoms, 6,084 k-points): 68 s on 4 vCPUs (Intel Xeon).", "r²SCAN single point (4 atoms, 3,328 k-points): 13 s on 4 vCPUs (AMD EPYC).", "Together these used 12 vCPU-minutes."]}}